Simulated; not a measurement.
{"formula": "Hf2Al3", "space_group": "Fdd2", "property": "Bader charges", "method": {"name": "r²SCAN, with Bader's analysis of the density", "program": "our DFT code", "known_error": "In our tests on over 100 crystals, our DFT code's and VASP's mean charges of an element differed by 0.01 e in the median, and by about 0.3 e at most, in perchlorates, where our DFT code's match a calculation with all the electrons."}, "notes": ["A Bader charge is not an oxidation state: in a salt it's usually smaller, and in an alloy it also counts how the atoms share the space.", "Our own script averages the atoms' charges, and gives any maximum of the density on a bond between two like atoms of a non-metal or metalloid to those atoms.", "Electrons between the atoms, as in an electride, count as an atom's unless the density has a maximum there.", "The values leave out spin–orbit coupling."], "structure": {"cell": {"a": 9.491, "b": 13.766, "c": 5.496}, "sites": [["Hf", "16b", 0.0665, 0.1971, 0], ["Al", "8a", 0, 0, 0.1347], ["Al", "16b", 0.068, 0.1147, 0.5084]], "relaxed_in": "r²SCAN", "starting_structure": "a calculated one from the Materials Project"}, "values": {"mean_charges_e": {"Hf": 0.99, "Al": -0.66}, "mean_basin_volumes_Å3": {"Hf": 17.1, "Al": 18.5}}, "ground_state": {"method": "r²SCAN", "program": "our DFT code", "energy_above_hull_meV_per_atom": 20, "magnetic_order": "none"}, "run_times": {"this_property": ["Our DFT code, r²SCAN single point with Bader charges (10 atoms, 480 k-points): 48 s on 4 vCPUs (AMD EPYC)."]}}